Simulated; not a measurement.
{"subject": "A step of wet etching: the Si–C bond of Si(OSiH₃)₃–CH₃, attacked in water by OH⁻ with N(CH₃)₄⁺, with 3 further water molecules", "context": "The cluster is a free molecule that stands for one site of a low-k organosilicate, with no lattice to hold it. The etchant is met in concentrated TMAH. Clusters and etchants are crossed systematically, so this needn't be a workable etch, and one step's rate isn't a film's etch rate.", "cluster_smiles": "[SiH3]O[Si:1](O[SiH3])(O[SiH3])[CH3:2]", "etchant_smiles": "[OH-:3].C[N+](C)(C)C", "numbered_atoms": "1 is the centre, 2 leaves it, and 3 or an atom like it attacks. Protons on N, O, S and halogens are free to move, so the names are of the starting forms.", "total_charge": 0, "method": {"search": "A learned potential (OrbMol-v2), with a correction for the solvent that we fitted to DFT, searched at random for the complexes, intermediates and saddles, with protons passing directly or by way of the other molecules. It kept only paths on which the named etchant breaks the named bond, though a water may bind the centre too, and which leave the cluster's other bonds whole. So an attack by another of the molecules, on another bond or on a capping group may be faster. Most of that search ran on a quicker network that we taught to copy the potential, which then refined the lowest. All structures are closed shells, so no path by way of radicals, or of the solid's own electrons and holes, was searched.", "structures_and_vibrations": "B3LYP-D4 in PySCF, in a C-PCM continuum of water with SMD's radii (but at least 2 Å for metals), then converged the lowest candidates, followed each saddle downhill to both its ends by relaxations in short steps, and gave the vibrations, by differences of its forces. Its basis is def2-SVP on H to F, and def2-TZVP on heavier atoms without the main groups' f functions, with diffuse functions on N, chalcogens and halogens. Every structure, vibration and energy here is from DFT or beyond. ", "energies": "Final energies are single points by PySCF, in the def2-TZVPD basis with density fitting, in SMD's continuum of water at 25 °C, with SMD18's radii for Br and I and at least 2 Å for each metal. Elements past Kr have def2's scalar-relativistic core potentials, and there is no other relativity, no spin–orbit coupling and no counterpoise correction. The second continuum is C-PCM, with 1.2 times the van der Waals radii (1.32 Å for H, and at least 2.4 Å for metals) and no surface tensions. The values in a vacuum are on the same structures. There most ions with two or more negative charges don't bind their last electrons, which only the basis holds in. CCSD(T) is a composite estimate of its basis limit in a vacuum, with ωB97M-V's solvation energy added: Hartree–Fock in quadruple zeta, MP2's correlation extrapolated from triple and quadruple zeta (both by PySCF), and Psi4's DLPNO-CCSD(T) less its local MP2 in triple zeta, with its normal cut-offs, but for a tight one on pairs and looser ones on triples. The bases are jun-cc-pV(n+d)Z for H, B to F and Al to Cl, cc-pwCVnZ for the d block, and aug-cc-pwCVnZ less its highest diffuse shell for the heavier p block, with core potentials from Cu on. The d block's outer cores and the heavier p block's d shells are correlated, and other cores are frozen. On 14 small reactions of ours, the local approximation was 0.014 eV (0.6% of their mean size) from canonical CCSD(T) on average, and at most 0.04 eV (3%), and bound every complex a little too weakly.", "charges_and_bond_orders": "Charges, Wiberg's bond orders (both in intrinsic atomic orbitals) and frontier levels are ωB97M-V's in SMD. Atoms are numbered by their lines in that point's own structure, and angles are in degrees.", "free_energies": "A free energy adds to each method's energy the zero-point and thermal terms of a rigid rotor and harmonic oscillator, with Grimme's free-rotor entropy for soft modes, at 1 mol/L. Each state is the lowest arrangement that was found for it, with no symmetry number or entropy of conformers, so values are for one bond. Changes of conformer and of hydrogen bonds, the moves of protons away from an intermediate's centre or within the reactants' and products' complexes, and a metal's uptake of water are all taken to be fast.", "barriers_and_rates": "The barrier is the largest rise in free energy along the path, from the separate reactants, their complex, or any intermediate that is reached before that rise's top. B3LYP-D4, with estimated thermal terms, judges which minima off the path are so reached. But where such a minimum seemed deep enough to raise the barrier, and its way in lay within about 30 kJ/mol of that top, ωB97M-V at 25 °C settles it for all methods. Every method's barrier is along the path that is lowest by ωB97M-V, which needn't be its own lowest. Rates are Eyring's, with no tunnelling or recrossing. The continuum is that of pure water at 25 °C at every temperature, which is a rough stand-in for a hot or concentrated bath, and its own entropy is counted in the energy. Bringing molecules together costs a gas's entropy here, so a barrier from the separate reactants probably grows too fast with temperature, by roughly 15 kJ/mol in 100 K, and these rates give no reliable activation energy."}, "known_errors": "These calculations missed their check against measurements, in every method. On 31 measured rates of molecules in water, ωB97M-V's barriers are 13 kJ/mol (17%) off on average, which is over a hundredfold in rate. It orders 49 of 53 clearly different pairs of molecules' rates rightly, but its differences are about as far off as the measured ones are large. Against 19 etch rates of Si, Ge and their compounds, each taken as one site's barrier, it's 27 kJ/mol (30%) off, and orders only 16 of 21 clear pairs rightly, so it doesn't predict selectivities. Its 22 activation energies are 30 kJ/mol (51%) too low on average. No molecule tested an oxidation, fluoride's attack on Si, or any bond of Si or Ge but Si–O, and nothing tested HfO₂, ZrO₂, a low-k film or any III–V compound but AlN. Water's own path also runs in such a bath, so a barrier above water's doesn't mean that this etchant slows the step. In our own tests, three new searches in place of the one, with an earlier and less thorough way of following them up, moved 102 barriers by 4 kJ/mol (6%) on average, 13 of them by over 10, and by at most 26. Converging and vibrating the structures again in a triple-zeta basis on every atom moved 21 smaller cases' barriers by 1.2 kJ/mol (1.4%) on average, and by at most 4. The forces leave out the grid's response. Adding it, on a finer grid, moved 34 structures' free energies by 0.3 kJ/mol on average (0.4% of a typical barrier), and by at most 3.", "separate_reactants": {"about": "The zero of every level is the cluster alone at 1 mol/L, and the etchant together with its waters at 1 mol/L, each in the continuum. That leaves out the coming together of C₄H₁₂N⁺ and OH⁻ from a dilute bath, whose free energy is +6 kJ/mol by ωB97M-V at 1 mol/L, from three waters round each.", "cluster": {"centre": "Si2", "centre's_charge": 1.84, "centre's_neighbours": [{"atoms": "Si2–C1", "group": "CH₃, which leaves", "length_ang": 1.834, "bond_order": 0.82, "charge": -0.93}, {"atoms": "Si2–O3", "group": "O(Si)", "length_ang": 1.637, "bond_order": 0.72, "charge": -1.01, "hydrogen_bonds_accepted": 0, "angle_from_the_leaving_atom": 111}, {"atoms": "Si2–O5", "group": "O(Si)", "length_ang": 1.637, "bond_order": 0.72, "charge": -1.01, "hydrogen_bonds_accepted": 0, "angle_from_the_leaving_atom": 111}, {"atoms": "Si2–O7", "group": "O(Si)", "length_ang": 1.637, "bond_order": 0.72, "charge": -1.01, "hydrogen_bonds_accepted": 0, "angle_from_the_leaving_atom": 111}], "highest_filled_eV": -10.901, "lowest_empty_eV": 0.839}, "etchant_with_its_waters": {"molecules": "C₄H₁₂N⁺ + OH⁻ + 3 H₂O", "highest_filled_eV": -9.823}}, "mechanism": "associative: the centre takes a new group, and the bond breaks afterwards", "lowest_path_found": [{"point": "the reactants' complex", "molecules": "Si₄CH₁₂O₃ + C₄H₁₂N⁺ + OH⁻ + 3 H₂O", "free_energy_at_25_C_kJ_per_mol": {"ωB97M-V": 32.6, "PBE0-D3(BJ)": 33.0, "r²SCAN-D4": 32.5, "LC-ωPBE-D3(BJ)": 33.7, "ωB97M-V in C-PCM": 37.6}, "energy_without_thermal_terms_by_ωB97M-V_kJ_per_mol": -36.3, "centre": "Si3", "centre's_charge": 1.83, "centre's_neighbours": [{"atoms": "Si3–C8", "group": "CH₃, which leaves", "length_ang": 1.839, "bond_order": 0.81, "charge": -0.94}, {"atoms": "Si3–O2", "group": "O(Si)", "length_ang": 1.628, "bond_order": 0.74, "charge": -1.0, "hydrogen_bonds_accepted": 0, "angle_from_the_leaving_atom": 112}, {"atoms": "Si3–O4", "group": "O(Si)", "length_ang": 1.639, "bond_order": 0.72, "charge": -1.0, "hydrogen_bonds_accepted": 1, "angle_from_the_leaving_atom": 112}, {"atoms": "Si3–O6", "group": "O(Si)", "length_ang": 1.64, "bond_order": 0.71, "charge": -1.0, "hydrogen_bonds_accepted": 1, "angle_from_the_leaving_atom": 111}]}, {"point": "saddle 1", "what": "Between the two ends of its descents, Si3–O15 forms.", "unstable_mode_per_cm": "120i", "that_mode_mostly_changes": ["Si3–O15"], "free_energy_at_25_C_kJ_per_mol": {"ωB97M-V": 52.9, "PBE0-D3(BJ)": 60.2, "r²SCAN-D4": 54.9, "LC-ωPBE-D3(BJ)": 58.5, "ωB97M-V in C-PCM": 44.8}, "energy_without_thermal_terms_by_ωB97M-V_kJ_per_mol": -24.0, "centre": "Si3", "centre's_charge": 1.78, "centre's_neighbours": [{"atoms": "Si3–C8", "group": "CH₃, which leaves", "length_ang": 1.855, "bond_order": 0.81, "charge": -0.9}, {"atoms": "Si3–O2", "group": "O(Si)", "length_ang": 1.69, "bond_order": 0.63, "charge": -1.02, "hydrogen_bonds_accepted": 0, "angle_from_the_leaving_atom": 100}, {"atoms": "Si3–O4", "group": "O(Si)", "length_ang": 1.649, "bond_order": 0.71, "charge": -1.0, "hydrogen_bonds_accepted": 0, "angle_from_the_leaving_atom": 120}, {"atoms": "Si3–O6", "group": "O(Si)", "length_ang": 1.648, "bond_order": 0.71, "charge": -1.0, "hydrogen_bonds_accepted": 0, "angle_from_the_leaving_atom": 118}, {"atoms": "Si3–O15", "group": "OH", "length_ang": 2.443, "bond_order": 0.17, "charge": -0.88, "hydrogen_bonds_accepted": 2, "angle_from_the_leaving_atom": 81}]}, {"point": "intermediate 1", "what": "an adduct", "molecules": "Si₄CH₁₃O₄⁻ + C₄H₁₂N⁺ + 3 H₂O", "free_energy_at_25_C_kJ_per_mol": {"ωB97M-V": 14.5, "PBE0-D3(BJ)": 23.7, "r²SCAN-D4": 20.6, "LC-ωPBE-D3(BJ)": 20.2, "ωB97M-V in C-PCM": 8.7}, "energy_without_thermal_terms_by_ωB97M-V_kJ_per_mol": -70.3, "centre": "Si3", "centre's_charge": 1.74, "centre's_neighbours": [{"atoms": "Si3–C8", "group": "CH₃, which leaves", "length_ang": 1.878, "bond_order": 0.76, "charge": -0.91}, {"atoms": "Si3–O2", "group": "O(Si)", "length_ang": 1.696, "bond_order": 0.64, "charge": -1.0, "hydrogen_bonds_accepted": 0, "angle_from_the_leaving_atom": 118}, {"atoms": "Si3–O4", "group": "O(Si)", "length_ang": 1.837, "bond_order": 0.48, "charge": -1.01, "hydrogen_bonds_accepted": 1, "angle_from_the_leaving_atom": 94}, {"atoms": "Si3–O6", "group": "O(Si)", "length_ang": 1.784, "bond_order": 0.52, "charge": -1.03, "hydrogen_bonds_accepted": 0, "angle_from_the_leaving_atom": 92}, {"atoms": "Si3–O15", "group": "OH", "length_ang": 1.703, "bond_order": 0.67, "charge": -0.86, "hydrogen_bonds_accepted": 1, "angle_from_the_leaving_atom": 120}]}, {"point": "saddle 2", "what": "Between the two ends of its descents, Si3–C8 breaks and H43 moves from O15 to C8.", "unstable_mode_per_cm": "631i", "that_mode_mostly_changes": ["C8–H43", "O15–H43"], "free_energy_at_25_C_kJ_per_mol": {"ωB97M-V": 126.7, "PBE0-D3(BJ)": 132.9, "r²SCAN-D4": 128.2, "LC-ωPBE-D3(BJ)": 138.2, "ωB97M-V in C-PCM": 117.8}, "energy_without_thermal_terms_by_ωB97M-V_kJ_per_mol": 58.5, "centre": "Si3", "centre's_charge": 1.85, "centre's_neighbours": [{"atoms": "Si3–C8", "group": "CH₃, which leaves", "length_ang": 2.609, "bond_order": 0.22, "charge": -1.02}, {"atoms": "Si3–O2", "group": "O(Si)", "length_ang": 1.642, "bond_order": 0.7, "charge": -1.0, "hydrogen_bonds_accepted": 0, "angle_from_the_leaving_atom": 86}, {"atoms": "Si3–O4", "group": "O(Si)", "length_ang": 1.696, "bond_order": 0.61, "charge": -1.0, "hydrogen_bonds_accepted": 1, "angle_from_the_leaving_atom": 174}, {"atoms": "Si3–O6", "group": "O(Si)", "length_ang": 1.635, "bond_order": 0.71, "charge": -1.0, "hydrogen_bonds_accepted": 0, "angle_from_the_leaving_atom": 86}, {"atoms": "Si3–O15", "group": "OH", "length_ang": 1.651, "bond_order": 0.74, "charge": -0.93, "hydrogen_bonds_accepted": 1, "angle_from_the_leaving_atom": 74}], "other_changing_bonds": [{"atoms": "C8–H43", "length_ang": 1.696, "bond_order": 0.21}, {"atoms": "O15–H43", "length_ang": 1.056, "bond_order": 0.6}]}, {"point": "the products' complex", "molecules": "Si₄H₉O₄⁻ + C₄H₁₂N⁺ + CH₄ + 3 H₂O", "free_energy_at_25_C_kJ_per_mol": {"ωB97M-V": -110.4, "PBE0-D3(BJ)": -100.8, "r²SCAN-D4": -110.2, "LC-ωPBE-D3(BJ)": -106.0, "ωB97M-V in C-PCM": -114.4}, "energy_without_thermal_terms_by_ωB97M-V_kJ_per_mol": -168.9, "centre": "Si3", "centre's_charge": 1.87, "centre's_neighbours": [{"atoms": "Si3–C8", "group": "CH₄, which leaves", "length_ang": 3.921, "bond_order": 0, "charge": -0.66}, {"atoms": "Si3–O2", "group": "O(Si)", "length_ang": 1.64, "bond_order": 0.69, "charge": -1.01, "hydrogen_bonds_accepted": 0}, {"atoms": "Si3–O4", "group": "O(Si)", "length_ang": 1.643, "bond_order": 0.69, "charge": -1.01, "hydrogen_bonds_accepted": 0}, {"atoms": "Si3–O6", "group": "O(Si)", "length_ang": 1.644, "bond_order": 0.69, "charge": -1.01, "hydrogen_bonds_accepted": 0}, {"atoms": "Si3–O15", "group": "O", "length_ang": 1.582, "bond_order": 0.95, "charge": -1.03, "hydrogen_bonds_accepted": 3}], "imaginary_modes_counted_as_real_per_cm": ["24i"]}], "barrier": {"at_25_C_kJ_per_mol": {"ωB97M-V": 126.7, "PBE0-D3(BJ)": 132.9, "r²SCAN-D4": 128.2, "LC-ωPBE-D3(BJ)": 138.2, "ωB97M-V in C-PCM": 117.8}, "range_over_the_methods_kJ_per_mol": 20.4, "that_range_as_percent_of_ωB97M-V's_barrier": 16, "by_ωB97M-V_it_runs": "from the separate reactants to saddle 2", "its_parts_by_ωB97M-V_kJ_per_mol": {"energy_in_a_vacuum": 8.5, "the_continuum": 50.0, "zero_point_energy": 6.3, "thermal_enthalpy": -1.7, "minus_T_times_entropy": 63.6}, "the_same_rise_by_the_structures'_B3LYP-D4_kJ_per_mol": 149.1}, "rates": [{"celsius": 25, "barrier_by_ωB97M-V_kJ_per_mol": 126.7, "log10_of_the_rate_per_second_with_1_mol_per_L_of_etchant_with_its_parts_together": {"ωB97M-V": -9.4, "PBE0-D3(BJ)": -10.5, "r²SCAN-D4": -9.7, "LC-ωPBE-D3(BJ)": -11.4, "ωB97M-V in C-PCM": -7.8}}, {"celsius": 80, "barrier_by_ωB97M-V_kJ_per_mol": 138.0, "log10_of_the_rate_per_second_with_1_mol_per_L_of_etchant_with_its_parts_together": {"ωB97M-V": -7.5, "PBE0-D3(BJ)": -8.5, "r²SCAN-D4": -7.8, "LC-ωPBE-D3(BJ)": -9.2, "ωB97M-V in C-PCM": -6.2}}], "net_reaction": {"about": "That bond's reaction with the neutral reagent, between separate molecules in the continuum with no explicit water, each at 1 mol/L but for water, which is pure. Against eight measured equilibria, ωB97M-V's net reactions are 28 kJ/mol (109%) too favourable for the four in which HF replaces a borate's OH, and 6 (47%) off on average for the rest.", "smiles": "C[Si](O[SiH3])(O[SiH3])O[SiH3] + O >> C + O[Si](O[SiH3])(O[SiH3])O[SiH3]", "free_energy_at_25_C_kJ_per_mol": {"ωB97M-V": -94.9, "PBE0-D3(BJ)": -88.9, "r²SCAN-D4": -99.1, "LC-ωPBE-D3(BJ)": -89.6, "CCSD(T)": -96.8, "ωB97M-V in C-PCM": -103.2}, "energy_without_thermal_terms_by_ωB97M-V_kJ_per_mol": -84.5}, "starts_in_the_search": 6760, "series": ["Si–CH₃, with OH or OSiH₃ on the centre, in which what changes is the number of OSiH₃ groups on the centre", "Si(OSiH₃)₃–CH₃ with each etchant"], "structures_ang": {"the separate cluster": ["C -0.436 2.514 -1.015", "Si -0.142 0.832 -0.345", "O -1.552 0.116 0.077", "Si -2.288 -0.923 1.121", "O 0.814 0.897 0.982", "Si 1.932 0.108 1.898", "O 0.594 -0.116 -1.459", "Si 0.783 -1.652 -2.021", "H 0.515 2.979 -1.320", "H -0.908 3.155 -0.255", "H -1.099 2.469 -1.893", "H -1.984 -0.538 2.520", "H -1.806 -2.304 0.877", "H -3.748 -0.852 0.884", "H 2.375 1.025 2.972", "H 1.325 -1.108 2.493", "H 3.090 -0.284 1.059", "H -0.543 -2.267 -2.273", "H 1.557 -1.586 -3.281", "H 1.519 -2.465 -1.022"], "the reactants' complex": ["Si -2.943 -1.958 -0.208", "O -2.161 -0.537 -0.487", "Si -1.846 0.688 -1.512", "O -0.858 0.095 -2.678", "Si -0.242 0.454 -4.172", "O -0.980 1.813 -0.691", "Si -1.170 3.159 0.254", "C -3.382 1.410 -2.221", "O 1.917 1.773 -1.559", "C 1.381 0.331 1.562", "N 0.656 -0.519 2.562", "C 1.363 -0.457 3.881", "C 0.626 -1.936 2.075", "C -0.746 -0.013 2.720", "O 2.963 -0.643 -1.495", "O 4.345 -1.666 0.459", "O 0.810 -2.129 -1.619", "H -2.761 -2.307 1.218", "H -2.371 -3.024 -1.064", "H -4.387 -1.803 -0.509", "H -0.127 1.923 -4.332", "H -1.153 -0.086 -5.209", "H 1.086 -0.184 -4.290", "H -1.676 4.279 -0.575", "H -2.131 2.876 1.345", "H 0.154 3.500 0.815", "H -4.032 1.807 -1.424", "H -3.141 2.234 -2.912", "H -3.948 0.646 -2.778", "H 0.994 1.677 -1.275", "H 2.404 -0.045 1.461", "H 0.856 0.262 0.605", "H 1.384 1.366 1.922", "H 0.818 -1.083 4.598", "H 2.385 -0.831 3.746", "H 1.379 0.586 4.219", "H 1.658 -2.290 1.973", "H 0.125 -1.958 1.102", "H 0.079 -2.545 2.805", "H -1.268 -0.653 3.441", "H -1.241 -0.051 1.744", "H -0.702 1.019 3.087", "H 3.457 -0.760 -2.319", "H 2.305 0.838 -1.531", "H 3.816 -1.244 -0.305", "H 4.518 -0.939 1.074", "H 0.133 -1.506 -1.927", "H 1.654 -1.566 -1.578"], "saddle 1": ["Si -0.569 3.351 0.266", "O 0.182 2.017 -0.304", "Si 0.812 0.607 0.385", "O 1.523 1.278 1.713", "Si 1.614 1.141 3.343", "O -0.603 -0.169 0.718", "Si -1.148 -1.593 1.325", "C 1.854 -0.016 -1.017", "O 1.726 -2.683 3.696", "C -1.697 -1.078 -2.631", "N -2.384 0.235 -2.854", "C -1.382 1.249 -3.318", "C -3.449 0.070 -3.895", "C -3.006 0.699 -1.570", "O 1.726 -1.392 1.449", "O 4.453 -2.175 3.988", "O 4.276 -0.926 1.495", "H 0.414 4.357 0.746", "H -1.362 3.953 -0.834", "H -1.486 3.025 1.391", "H 2.907 0.555 3.759", "H 1.514 2.508 3.915", "H 0.501 0.322 3.880", "H -0.931 -1.721 2.782", "H -0.608 -2.773 0.609", "H -2.618 -1.575 1.094", "H 2.922 0.047 -0.763", "H 1.630 -1.069 -1.243", "H 1.674 0.582 -1.922", "H 1.083 -2.264 4.286", "H -1.274 -1.417 -3.584", "H -0.902 -0.934 -1.893", "H -2.434 -1.800 -2.260", "H -0.919 0.883 -4.242", "H -0.631 1.378 -2.531", "H -1.906 2.195 -3.500", "H -4.164 -0.685 -3.546", "H -2.976 -0.255 -4.829", "H -3.951 1.035 -4.035", "H -2.218 0.772 -0.813", "H -3.473 1.675 -1.744", "H -3.758 -0.037 -1.264", "H 1.673 -2.154 2.818", "H 1.693 -2.105 0.798", "H 3.492 -2.388 4.028", "H 4.521 -1.691 3.132", "H 4.399 0.033 1.515", "H 3.259 -1.067 1.460"], "intermediate 1": ["Si -0.213 -1.399 -2.924", "O -0.322 -1.307 -1.291", "Si -1.431 -0.499 -0.293", "O -0.612 -1.322 1.130", "Si 0.142 -2.770 1.095", "O -2.061 0.390 -1.706", "Si -2.011 1.895 -2.305", "C -3.092 -1.324 0.012", "O -1.580 -0.602 3.524", "C 2.117 1.669 -0.989", "N 3.091 0.772 -0.286", "C 2.618 0.524 1.115", "C 4.439 1.424 -0.252", "C 3.181 -0.532 -1.019", "O -1.060 0.992 0.439", "O -3.284 2.355 1.482", "O -4.140 0.235 3.123", "H 0.174 -0.111 -3.552", "H 0.866 -2.379 -3.216", "H -1.463 -1.892 -3.556", "H -0.615 -3.799 0.333", "H 1.524 -2.717 0.556", "H 0.245 -3.251 2.503", "H -2.875 2.844 -1.549", "H -0.640 2.476 -2.333", "H -2.507 1.868 -3.709", "H -3.385 -1.894 -0.885", "H -3.867 -0.555 0.161", "H -3.105 -2.004 0.875", "H -1.500 -1.371 4.107", "H 1.137 1.183 -0.991", "H 2.066 2.620 -0.447", "H 2.469 1.829 -2.015", "H 2.548 1.487 1.634", "H 1.635 0.042 1.072", "H 3.342 -0.129 1.617", "H 4.768 1.596 -1.283", "H 4.352 2.375 0.286", "H 5.137 0.755 0.266", "H 3.900 -1.176 -0.499", "H 3.516 -0.332 -2.044", "H 2.189 -0.995 -1.021", "H -4.563 -0.404 2.530", "H -0.546 0.884 1.252", "H -3.642 1.649 2.065", "H -2.504 1.932 1.061", "H -1.210 -0.899 2.647", "H -3.232 -0.131 3.281"], "saddle 2": ["Si -1.313 -1.198 2.911", "O -0.717 -0.156 1.794", "Si -1.117 0.942 0.639", "O 0.317 1.847 0.672", "Si 1.352 2.201 1.900", "O -0.987 0.404 -0.899", "Si -1.794 -0.155 -2.211", "C -3.460 -0.205 0.637", "O -1.050 3.470 -3.020", "C 2.284 -0.871 -0.889", "N 2.088 -2.212 -0.246", "C 2.363 -2.104 1.223", "C 0.675 -2.669 -0.456", "C 3.028 -3.204 -0.861", "O -2.213 2.122 1.005", "O 1.284 2.405 -1.876", "O -2.571 4.148 -0.771", "H -0.193 -1.534 3.823", "H -1.797 -2.447 2.278", "H -2.404 -0.580 3.701", "H 2.245 1.057 2.202", "H 0.610 2.568 3.133", "H 2.180 3.352 1.465", "H -0.867 -0.063 -3.365", "H -2.180 -1.575 -2.030", "H -3.003 0.652 -2.494", "H -4.199 0.017 -0.159", "H -3.028 -1.189 0.380", "H -4.040 -0.363 1.568", "H -1.582 3.711 -2.228", "H 2.056 -0.960 -1.957", "H 3.326 -0.564 -0.741", "H 1.605 -0.156 -0.417", "H 1.673 -1.368 1.650", "H 3.400 -1.776 1.360", "H 2.207 -3.088 1.680", "H 0.554 -3.650 0.018", "H 0.003 -1.938 0.003", "H 0.488 -2.737 -1.533", "H 4.055 -2.857 -0.697", "H 2.813 -3.269 -1.934", "H 2.871 -4.177 -0.380", "H -2.973 1.393 0.930", "H -0.217 3.104 -2.650", "H 0.949 2.182 -0.977", "H 1.948 3.095 -1.728", "H -2.431 3.438 -0.093", "H -2.237 4.958 -0.357"], "the products' complex": ["Si -1.715 -1.944 -1.745", "O -0.934 -1.076 -0.596", "Si -0.209 -1.088 0.876", "O -0.915 -2.316 1.709", "Si -1.224 -3.045 3.142", "O 1.342 -1.551 0.590", "Si 2.901 -1.611 1.088", "C -4.069 -0.420 1.058", "O -1.620 2.342 0.491", "C 2.378 2.289 -3.343", "N 1.574 1.459 -2.389", "C 1.820 1.930 -0.987", "C 0.116 1.596 -2.712", "C 1.980 0.021 -2.517", "O -0.307 0.313 1.604", "O -1.619 0.518 3.910", "O 1.839 1.569 2.530", "H -0.731 -2.603 -2.640", "H -2.551 -1.016 -2.542", "H -2.577 -2.981 -1.126", "H -1.137 -4.514 2.949", "H -2.590 -2.701 3.605", "H -0.238 -2.631 4.170", "H 3.503 -2.867 0.578", "H 3.663 -0.461 0.545", "H 2.984 -1.599 2.569", "H -5.136 -0.679 1.000", "H -3.481 -1.315 1.301", "H -3.915 0.338 1.839", "H -2.537 2.040 0.416", "H 2.190 1.930 -4.362", "H 3.439 2.181 -3.089", "H 2.066 3.336 -3.242", "H 1.209 1.334 -0.303", "H 1.537 2.987 -0.922", "H 2.884 1.803 -0.758", "H -0.451 0.988 -2.000", "H -0.163 2.651 -2.619", "H -0.048 1.243 -3.737", "H 3.047 -0.062 -2.280", "H 1.788 -0.302 -3.547", "H 1.387 -0.572 -1.813", "H -3.734 -0.016 0.091", "H -1.135 1.563 0.887", "H -1.143 0.423 3.036", "H -2.535 0.276 3.713", "H 1.040 1.075 2.186", "H 2.027 1.164 3.388"]}, "run_times": ["search by a learned potential (OrbMol-v2) plus a model of solvation (48 atoms): 1,531 s on 32 vCPUs (AMD EPYC).", "convergence of saddles, with the descents to their ends, by B3LYP-D4 in C-PCM water, in PySCF, 2 runs (48 atoms): 2,714 to 2,849 s each on 16 vCPUs (AMD EPYC).", "relaxation of the lowest candidates by B3LYP-D4 in C-PCM water, in PySCF, 3 runs (48 atoms): 1,619 to 1,961 s each on 16 vCPUs (AMD EPYC, Intel Xeon).", "vibrations by B3LYP-D4 in C-PCM water, in PySCF, 10 runs (48 atoms): 1,766 to 2,435 s each on 32 vCPUs (AMD EPYC, Intel Xeon).", "search by a learned potential (OrbMol-v2) plus a model of solvation, 3 runs (18 to 28 atoms): 213 to 2,044 s each on 16 vCPUs (AMD EPYC).", "relaxation of the lowest candidates by B3LYP-D4 in C-PCM water, in PySCF, 3 runs (18 to 28 atoms): 205 to 419 s each on 8 vCPUs (AMD EPYC).", "vibrations by B3LYP-D4 in C-PCM water, in PySCF, 3 runs (18 to 28 atoms): 315 to 659 s each on 16 vCPUs (AMD EPYC).", "search by a learned potential (OrbMol-v2) plus a model of solvation, 2 runs (3 to 5 atoms): 10 to 12 s each on 4 vCPUs (AMD EPYC).", "relaxation of the lowest candidates by B3LYP-D4 in C-PCM water, in PySCF, 2 runs (3 to 5 atoms): 17 to 18 s each on 4 vCPUs (AMD EPYC).", "vibrations by B3LYP-D4 in C-PCM water, in PySCF, 2 runs (3 to 5 atoms): 7 to 10 s each on 4 vCPUs (AMD EPYC).", "def2-TZVPD single points in PySCF, in four functionals in SMD water, and in ωB97M-V also in C-PCM and a vacuum, 5 runs (48 atoms): 1,031 to 1,844 s each on 16 vCPUs (AMD EPYC, Intel Xeon).", "def2-TZVPD single points in PySCF, in four functionals in SMD water, and in ωB97M-V also in C-PCM and a vacuum, 5 runs (3 to 28 atoms): 18 to 758 s each on 4 vCPUs (AMD EPYC)."]}